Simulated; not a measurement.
{"formula": "InAl3Te4", "space_group": "P6_3mc", "property": "lattice thermal conductivity", "of": {"temperature_K": 300}, "method": {"name": "the phonons' Boltzmann equation with three-phonon, four-phonon and isotope scattering, and wave-like tunnelling between branches, on forces from r²SCAN+rVV10", "program": "The DFT code, phono3py 4.13 and FourPhonon 1.3, with our own scripts for the force constants", "known_error": "In our test of r²SCAN+rVV10 near 300 K on 14 crystals of layers or chains, and none of molecules, it was typically a factor of 1.4 from the measured value, and mostly too high."}, "notes": ["In and Al are ordered here on sites with like surroundings, over which a real sample may mix them at random. The conductivity is the ordered model's. Scattering by disorder is left out, so the disordered alloy's may be several times lower, above all where it mixes unlike masses.", "The conductivity is a mean over directions, for the perfect lattice as it is at 0 K, whether or not that survives to this temperature.", "The force constants were fitted to the forces in 84 randomly displaced supercells, with Born charges found by perturbation theory with r²SCAN.", "Across weak bonds the value is the least sure: in three layered crystals, other random supercells moved it by 11 to 24%, and the ratio of the best direction to the worst by up to 37%.", "The strongest bonds set the cubic forces' share, which says little of a loosely held atom.", "The carriers' medians are weighted by the heat that each mode carries, and that of the free path needn't be the product of the other two. These medians follow whichever modes still carry the heat, so more scattering can raise them.", "The carriers' speed along a direction is only its part that way, and the figures that name no direction are of the mean.", "Branches are counted from the lowest at each wavevector.", "The phonons' mesh has 507 wavevectors, and a listed mode's share of the heat is that of all its equivalent wavevectors together. The modes nearest Γ also stand for the longer waves that the mesh misses, so their shares, and those of the lowest frequencies, depend on the mesh.", "The grains' walls are taken to scatter every phonon. The values by axis within one grain include tunnelling.", "An element's sites are numbered in the order in which the structure lists them.", "Wavevectors q are in the reciprocal axes of the conventional cell.", "The values leave out spin–orbit coupling.", "The remaining notes are on the crystal's structure and ground state.", "Without spin–orbit coupling, a narrow gap in r²SCAN+rVV10 of a compound of Sb, Te, Hg or Tl can be too wide as well as too narrow."], "caution": "Some of these results are doubtful; see the notes after them.", "values": {"conductivity_W_per_m_K": 9.3, "conductivity_by_axis_W_per_m_K": {"a": 14, "b": 14, "c": 0.49}, "isotopically_pure_conductivity_W_per_m_K": 10, "conductivity_in_100_nm_grains_W_per_m_K": 5.3, "conductivity_by_axis_within_one_100_nm_grain_W_per_m_K": {"a": 7.8, "b": 7.8, "c": 0.24}, "frequency_below_which_heat_is_carried_in_100_nm_grains_cm-1": {"50%": 61, "90%": 92}, "percent_of_heat_by_the_lowest_three_branches_in_100_nm_grains": 12, "lattice_thermal_diffusivity_mm2_per_s": 7.8, "isochoric_heat_capacity_MJ_per_m3_K": 1.2, "heat_carriers": {"median_free_path_nm": 72, "median_speed_km_per_s": 1.6, "median_lifetime_ps": 34, "percent_of_heat_capacity_that_carries_half_the_heat": 4.8}, "heat_carriers_along_the_best_direction": {"median_speed_km_per_s": 1.4, "median_lifetime_ps": 34, "percent_of_heat_capacity_that_carries_half_the_heat": 3.1}, "heat_carriers_along_the_worst_direction": {"median_speed_km_per_s": 1.1, "median_lifetime_ps": 74, "percent_of_heat_capacity_that_carries_half_the_heat": 0.11}, "frequency_below_which_heat_is_carried_cm-1": {"50%": 54, "90%": 85}, "percent_of_heat_by_frequency_cm-1": {"0 to 20": 9, "20 to 30": 14, "30 to 40": 9, "40 to 50": 14, "50 to 60": 12, "60 to 70": 12, "70 to 80": 16, "80 to 90": 7, "90 to 100": 3, "over 100": 5}, "percent_of_heat_by_branch": {"1": 5, "2": 5, "3": 6, "4": 4, "5": 4, "6": 3, "7 to 48": 72}, "modes_that_carry_the_most_heat": [{"branch": 8, "at": "q = (1/13, 0, 0)", "equivalent_wavevectors": 6, "frequency_cm-1": 27, "speed_km_per_s": 3.1, "lifetime_ps": 120, "percent_of_heat": 2.9}, {"branch": 3, "at": "q = (1/13, 0, 1/3)", "equivalent_wavevectors": 12, "frequency_cm-1": 17, "speed_km_per_s": 2.0, "lifetime_ps": 170, "percent_of_heat": 2.7}, {"branch": 8, "at": "q = (1/13, 0, 1/3)", "equivalent_wavevectors": 12, "frequency_cm-1": 27, "speed_km_per_s": 2.6, "lifetime_ps": 73, "percent_of_heat": 2.1}, {"branch": 2, "at": "q = (1/13, 0, 0)", "equivalent_wavevectors": 6, "frequency_cm-1": 16, "speed_km_per_s": 2.0, "lifetime_ps": 200, "percent_of_heat": 2.0}, {"branch": 1, "at": "q = (1/13, 0, 1/3)", "equivalent_wavevectors": 12, "frequency_cm-1": 12, "speed_km_per_s": 1.7, "lifetime_ps": 74, "percent_of_heat": 1.1}, {"branch": 7, "at": "q = (2/13, 1/13, 1/3)", "equivalent_wavevectors": 24, "frequency_cm-1": 47, "speed_km_per_s": 2.0, "lifetime_ps": 45, "percent_of_heat": 1.0}, {"branch": 8, "at": "q = (2/13, 1/13, 1/3)", "equivalent_wavevectors": 24, "frequency_cm-1": 47, "speed_km_per_s": 1.9, "lifetime_ps": 40, "percent_of_heat": 0.9}, {"branch": 4, "at": "q = (1/13, 0, 1/3)", "equivalent_wavevectors": 12, "frequency_cm-1": 18, "speed_km_per_s": 1.8, "lifetime_ps": 93, "percent_of_heat": 0.8}], "heat_capacity_weighted_anharmonic_linewidth_percent_of_frequency": 0.64, "cubic_forces_at_classical_thermal_displacements_percent_of_harmonic": 18, "four_phonon_percent_of_heat_carrying_phonons_scattering": 14, "tunnelling_percent_of_conductivity": 0}, "structure": {"cell": {"a": 4.131, "c": 34.981}, "sites": [["In", "2a", 0, 0, 0], ["Al", "2a", 0, 0, 0.0758], ["Al", "2b", "1/3", "2/3", 0.2494], ["Al", "2b", "1/3", "2/3", 0.3227], ["Te", "2a", 0, 0, 0.2138], ["Te", "2a", 0, 0, 0.3581], ["Te", "2b", "1/3", "2/3", 0.1113], ["Te", "2b", "1/3", "2/3", 0.9576]], "relaxed_in": "r²SCAN+rVV10", "starting_structure": "a calculated one, made by putting other elements into a structure from the Materials Project or the Crystallography Open Database and relaxing it with the learned potential PET-OMat"}, "ground_state": {"method": "r²SCAN+rVV10", "program": "dft", "energy_above_hull_meV_per_atom": 15, "magnetic_order": "none"}, "notes_on_the_results": {"notes": ["The conductivity would be 27% higher without four-phonon scattering, and 14% lower in the relaxation-time approximation.", "Our own correction for the longest sound waves, which phono3py's mesh samples poorly, gives 6% of the conductivity.", "By the fitted force constants, the lowest optical mode at Γ is 11 cm⁻¹, moving the atoms mostly perpendicular to c, with 65% of its kinetic energy on Te (31% on Te4 and 27% on Te3) and 28% on In; and the lowest mode of the waves that double the cell, at A, is 6 cm⁻¹, moving the atoms mostly perpendicular to c, with 72% of its kinetic energy on Te (19% on Te4 and 18% on Te3), 17% on In and 11% on Al. Under 40 cm⁻¹ the fit can be off by tens of cm⁻¹, and can hide a weak instability. A mode can be low because its atoms are heavy, so these shares needn't show which atom is held most loosely.", "In its harmonic spectrum, by frozen waves, a mode at Γ or on the zone's boundary is too soft, beside the calculation's noise, to be sure of its frequency or that it's real."]}, "run_times": {"this_property": ["Drawing of randomly displaced supercells: 2 s on 4 vCPUs (Intel Xeon).", "r²SCAN+rVV10 single point, 88 runs: from 10 s (48 atoms, 9 k-points) to 62 s (80 atoms, 12 k-points) on 16 vCPUs, summing to 44 min.", "r²SCAN DFPT permittivity and Born charges with their ground state (16 atoms, 49 k-points, 162-point k-mesh for the density and further k-points of its own for the field's response): 1.7 min on 16 vCPUs (Intel Xeon).", "phono3py and FourPhonon, phonon Boltzmann transport with three-phonon scattering and randomly sampled four-phonon processes, after a fit of force constants to given forces (16 atoms, 507 three-phonon q-points): 7.4 min on 16 vCPUs (AMD EPYC).", "Together these used 14 vCPU-hours."]}}